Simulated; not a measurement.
{"material": "amorphous SiO₂/largely crystalline HfO₂ with an oxide layer of Ac", "family": "dipole layers between amorphous silica and largely crystalline hafnia", "design": {"dopant": "Ac", "codopant": null, "share": 50}, "added_cations_1e14_per_cm2": {"Ac": 7.26}, "method": "Learned potentials made this structure. NEP89 quenched the two films, and PET-MAD relaxed them, and then, with every mass set to 25 u, melted the middle of the stack at 5000 K, held it at 3200 K for 4.5 ps, cooled it to 1400 K in 9 ps and then to 100 K, and relaxed it. r²SCAN at 500 eV (PAW, Γ point, dipole correction) then relaxed it for up to 12 steps, towards 0.12 eV/Å. Atoms tagged 0 stayed where the potentials put them, and those tagged 2 moved as one body. The undoped stacks' and crystalline oxides' values were calculated beforehand in the DFT code, with the same PAW files. A threshold shift is the vacuum step of a blank, which is the same stack with a layer of HfO₂, less this stack's.", "check_against_measurements": "This method missed its check: for six elements, differences between mean shifts were 0.32 V off, where 0.25 was allowed and predicting no change gives 0.44. That supports a large change's direction, and not its size. The other quantities are unchecked. No measured shift was compared for Ac.", "limits": "There is no silicon channel, gate metal or fixed charge, and the layer was put at the interface by hand. The potentials have no explicit long-range electrostatics. PET-MAD's energies favour large dipoles more than r²SCAN's do, so it probably exaggerates differences between layers. The slab's free faces can set its gap. The melt's height is fixed by an assumed volume for each oxide, which the added thickness mostly repeats.", "note": "This is one small glass. Its step scatters from glass to glass by 0.6 to 1.2 V, depending on the layer, so only the mean of many is a prediction. A state's shares are as the DFT code divides it among the atoms, and another division would give other shares.", "zero_of_the_shifts": "The blank only adds HfO₂ to HfO₂, which should shift nothing, yet its vacuum step lies 0.26 ± 0.05 V from that of the stack with no layer, for an unknown cause. So the zero of these shifts is unsure by about that much, and those from the blank were mostly more negative than the measured ones.", "threshold_shift_of_all_cells_V": {"mean": -0.705, "standard_error": 0.076, "cells": 128, "mean_from_the_stack_with_no_layer": -0.44}, "r2SCAN": {"vacuum_step_hafnia_less_silica_eV": -1.077, "slab_gap_eV": 3.744, "highest_filled_state_shares": {"O": 0.93, "Si": 0.0, "Hf": 0.05, "Ac": 0.02}, "lowest_empty_state_shares": {"O": 0.4, "Si": 0.0, "Hf": 0.59, "Ac": 0.01}, "threshold_shift_V": -0.515, "largest_force_left_eV_per_angstrom": 0.43, "dopants": {"Ac": {"effective_coordination_number": 5.66, "oxygen_bond_angstrom": 2.547, "share_of_its_oxygens_on_Si": 0.62, "share_of_its_oxygens_on_Hf": 0.44}}, "Si_O_Si_bridges": 38, "oxygens_on_one_Si": 20, "O_O_bonds": 0}, "structure_from_the_learned_potentials": {"cell_angstrom": [10.5, 10.5, 30.0], "elements": "O O O Si O Si O Si O O O Si Si O Si O Si O O Si O O O Si Si O O O Si Si O Si O Si O Si O Si O Si O O Si O Si O O O O Si O O O O O O O O O O Si O Si O Si O O O O O Si O O O O O Hf O Hf Hf Hf Hf O O O O Hf O O Hf O O Hf O O Hf O O Hf O O O Hf O O O O Hf O Hf Hf O O O Hf O Hf O Hf O Hf O O Hf O O O O O O O O O O Hf Hf O Hf O Hf O O Hf O O O Ac Ac O Ac Ac Ac O O O O Ac O O Ac Ac O O O", "tags": "00010110010111000001011011011100011010101001101101001010110000110101000111112111221121212222221222112111212122122211121211122221211211212212211211111111111111111111", "positions_angstrom": [[5.747, 2.725, 7.677], [1.735, 3.892, 5.709], [0.318, 4.396, 7.855], [6.35, 2.936, 9.166], [6.294, 5.914, 7.537], [5.623, 3.82, 13.964], [1.697, 4.046, 10.155], [0.259, 4.372, 6.228], [9.318, 0.576, 5.447], [0.063, 8.921, 15.328], [5.131, 6.697, 5.441], [9.604, 9.715, 10.832], [0.556, 4.938, 9.384], [0.606, 2.914, 12.377], [8.843, 1.992, 6.107], [10.344, 5.91, 5.824], [7.461, 5.685, 8.639], [9.013, 8.357, 6.087], [1.593, 8.544, 7.811], [6.821, 8.021, 10.635], [6.5, 4.325, 5.486], [5.602, 8.818, 9.859], [9.673, 10.074, 12.401], [5.953, 2.95, 6.088], [1.449, 8.053, 9.346], [6.382, 7.764, 12.142], [3.918, 0.04, 8.674], [9.73, 4.721, 10.263], [0.552, 7.502, 14.588], [4.231, 8.936, 9.024], [9.634, 3.344, 5.617], [9.035, 6.769, 6.289], [1.346, 0.962, 8.479], [1.859, 3.778, 11.783], [7.037, 4.206, 14.657], [6.416, 5.857, 5.908], [0.39, 8.884, 10.257], [2.049, 9.017, 6.328], [7.125, 1.826, 9.982], [10.226, 0.905, 8.51], [7.117, 6.575, 9.934], [4.352, 7.884, 7.78], [3.193, 3.701, 6.437], [1.113, 6.486, 9.391], [4.786, 9.312, 15.166], [0.735, 9.336, 5.471], [2.975, 8.345, 9.983], [4.428, 3.576, 14.973], [9.304, 1.963, 7.676], [4.792, 3.426, 11.732], [8.743, 6.346, 7.861], [9.842, 10.011, 7.783], [8.093, 10.154, 15.894], [4.4, 3.028, 5.524], [8.201, 8.942, 10.554], [3.531, 5.275, 6.918], [3.278, 2.881, 11.859], [5.017, 4.825, 12.684], [7.236, 1.981, 5.772], [2.794, 10.474, 6.436], [9.833, 9.723, 6.183], [7.792, 6.409, 5.333], [7.518, 0.936, 16.673], [7.3, 0.421, 18.245], [3.943, 6.858, 6.544], [9.739, 0.738, 10.073], [7.516, 4.09, 8.956], [5.951, 9.686, 14.16], [2.828, 7.73, 5.73], [3.059, 2.506, 7.559], [2.815, 0.906, 7.788], [5.226, 3.598, 10.194], [2.288, 0.138, 20.794], [2.241, 4.127, 17.157], [0.565, 7.894, 18.926], [4.231, 7.959, 18.94], [0.502, 5.626, 24.236], [5.996, 5.694, 20.441], [9.423, 4.022, 19.249], [0.532, 1.224, 20.445], [2.253, 8.291, 23.131], [7.501, 5.627, 24.236], [3.525, 10.345, 14.953], [2.41, 8.637, 17.179], [7.502, 6.879, 22.653], [4.016, 2.693, 18.95], [9.251, 8.29, 23.134], [5.714, 2.782, 20.987], [7.499, 4.155, 22.848], [5.748, 3.04, 23.138], [0.5, 9.406, 22.849], [9.25, 4.479, 24.663], [7.502, 0.375, 24.242], [7.499, 1.629, 22.661], [8.67, 2.096, 16.559], [0.501, 0.374, 24.243], [5.756, 9.728, 24.664], [2.251, 4.477, 24.666], [2.198, 3.821, 19.152], [2.283, 2.724, 20.926], [7.504, 9.408, 22.845], [5.731, 8.169, 21.029], [7.498, 7.151, 20.519], [7.461, 3.154, 19.0], [5.746, 1.671, 24.615], [9.181, 0.368, 20.254], [2.249, 6.919, 24.604], [0.298, 6.868, 20.542], [5.751, 6.922, 24.606], [4.0, 5.627, 24.234], [5.54, 4.079, 19.382], [3.998, 4.154, 22.846], [9.249, 9.726, 24.667], [9.253, 1.669, 24.615], [2.298, 9.208, 19.033], [0.782, 5.095, 19.744], [5.701, 9.476, 18.733], [2.248, 1.667, 24.617], [7.36, 3.73, 16.617], [5.748, 4.481, 24.66], [3.98, 1.275, 20.528], [8.912, 5.769, 20.072], [1.612, 8.088, 13.446], [2.249, 3.037, 23.141], [0.501, 6.878, 22.651], [4.001, 6.88, 22.651], [2.254, 9.725, 24.662], [9.241, 8.104, 21.048], [9.253, 6.92, 24.608], [0.861, 0.096, 18.707], [2.285, 7.745, 20.862], [0.501, 1.627, 22.659], [3.664, 5.254, 19.455], [5.861, 0.291, 20.396], [9.249, 3.039, 23.14], [4.198, 6.852, 20.595], [3.998, 1.628, 22.659], [5.754, 8.291, 23.132], [0.462, 2.674, 18.941], [4.003, 0.374, 24.242], [4.006, 9.407, 22.848], [9.222, 2.859, 20.962], [7.542, 1.492, 20.423], [0.501, 4.154, 22.849], [6.227, 1.89, 16.355], [4.314, 7.733, 14.838], [1.284, 0.083, 13.982], [3.612, 7.014, 12.624], [9.121, 4.559, 17.25], [0.493, 4.042, 15.518], [8.027, 8.706, 13.877], [3.407, 6.628, 16.816], [3.893, 0.096, 18.766], [5.321, 9.363, 16.733], [1.508, 1.945, 15.34], [9.666, 6.846, 14.083], [8.809, 2.902, 11.273], [2.144, 5.157, 12.569], [1.369, 6.372, 15.471], [9.498, 9.366, 17.893], [3.681, 1.814, 16.484], [7.336, 8.203, 18.824], [5.873, 2.66, 12.74], [5.838, 4.682, 17.493]]}, "structure_after_r2SCAN": {"cell_angstrom": [10.5, 10.5, 30.0], "elements": "O O O Si O Si O Si O O O Si Si O Si O Si O O Si O O O Si Si O O O Si Si O Si O Si O Si O Si O Si O O Si O Si O O O O Si O O O O O O O O O O Si O Si O Si O O O O O Si O O O O O Hf O Hf Hf Hf Hf O O O O Hf O O Hf O O Hf O O Hf O O Hf O O O Hf O O O O Hf O Hf Hf O O O Hf O Hf O Hf O Hf O O Hf O O O O O O O O O O Hf Hf O Hf O Hf O O Hf O O O Ac Ac O Ac Ac Ac O O O O Ac O O Ac Ac O O O", "tags": "00010110010111000001011011011100011010101001101101001010110000110101000111112111221121212222221222112111212122122211121211122221211211212212211211111111111111111111", "positions_angstrom": [[5.747, 2.725, 7.677], [1.735, 3.892, 5.709], [0.318, 4.396, 7.855], [6.367, 2.925, 9.149], [6.294, 5.914, 7.537], [5.839, 4.713, 13.508], [1.766, 4.136, 10.112], [0.259, 4.372, 6.228], [9.318, 0.576, 5.447], [0.188, 9.384, 15.041], [5.131, 6.697, 5.441], [9.595, 9.779, 10.79], [0.529, 4.937, 9.393], [0.683, 2.819, 12.231], [8.843, 1.992, 6.107], [10.344, 5.91, 5.824], [7.461, 5.685, 8.639], [9.013, 8.357, 6.087], [1.593, 8.544, 7.811], [6.844, 8.044, 10.64], [6.5, 4.325, 5.486], [5.585, 8.809, 9.871], [9.636, 10.279, 12.307], [5.953, 2.95, 6.088], [1.412, 8.063, 9.344], [6.456, 7.83, 12.158], [3.918, 0.04, 8.674], [9.742, 4.644, 10.292], [0.776, 8.104, 14.181], [4.227, 8.937, 9.024], [9.634, 3.344, 5.617], [9.035, 6.769, 6.289], [1.346, 0.962, 8.479], [1.869, 3.837, 11.726], [7.29, 5.176, 14.051], [6.416, 5.857, 5.908], [0.362, 8.944, 10.198], [2.049, 9.017, 6.328], [7.108, 1.822, 9.991], [10.226, 0.905, 8.51], [7.124, 6.604, 9.915], [4.352, 7.884, 7.78], [3.193, 3.701, 6.437], [1.026, 6.514, 9.376], [5.095, 10.177, 14.507], [0.735, 9.336, 5.471], [2.955, 8.344, 9.963], [4.692, 4.84, 14.59], [9.304, 1.963, 7.676], [4.813, 3.675, 11.57], [8.743, 6.346, 7.861], [9.842, 10.011, 7.783], [8.47, 11.108, 15.272], [4.4, 3.028, 5.524], [8.212, 8.975, 10.504], [3.531, 5.275, 6.918], [3.352, 3.068, 11.89], [5.045, 5.27, 12.068], [7.236, 1.981, 5.772], [2.794, 10.474, 6.436], [9.833, 9.723, 6.183], [7.792, 6.409, 5.333], [7.901, 1.915, 16.006], [7.657, 1.413, 17.596], [3.943, 6.858, 6.544], [9.715, 0.786, 10.034], [7.516, 4.09, 8.956], [6.29, 10.458, 13.494], [2.828, 7.73, 5.73], [3.059, 2.506, 7.559], [2.815, 0.906, 7.788], [5.131, 3.552, 10.014], [2.664, 1.069, 20.172], [2.612, 5.018, 16.606], [0.956, 8.794, 18.288], [4.607, 8.909, 18.313], [0.867, 6.547, 23.597], [6.353, 6.641, 19.819], [9.784, 4.976, 18.625], [0.902, 2.14, 19.798], [2.618, 9.211, 22.492], [7.866, 6.548, 23.597], [3.854, 11.211, 14.299], [2.777, 9.565, 16.516], [7.868, 7.8, 22.014], [4.382, 3.629, 18.345], [9.616, 9.211, 22.495], [6.091, 3.727, 20.373], [7.865, 5.076, 22.209], [6.113, 3.96, 22.499], [0.866, 10.326, 22.21], [9.615, 5.4, 24.024], [7.868, 1.295, 23.603], [7.864, 2.549, 22.022], [9.04, 3.093, 15.873], [0.866, 1.294, 23.604], [6.121, 10.648, 24.025], [2.616, 5.398, 24.027], [2.547, 4.741, 18.545], [2.642, 3.639, 20.324], [7.869, 10.328, 22.206], [6.1, 9.104, 20.421], [7.851, 8.092, 19.875], [7.794, 4.098, 18.352], [6.111, 2.592, 23.976], [9.533, 1.323, 19.644], [2.614, 7.84, 23.965], [0.659, 7.801, 19.899], [6.116, 7.843, 23.967], [4.365, 6.547, 23.595], [5.889, 5.022, 18.773], [4.363, 5.074, 22.207], [9.614, 10.646, 24.028], [9.618, 2.59, 23.976], [2.657, 10.113, 18.329], [1.128, 6.017, 19.141], [6.051, 10.452, 18.031], [2.614, 2.588, 23.978], [7.692, 4.71, 16.028], [6.114, 5.402, 24.021], [4.337, 2.196, 19.887], [9.272, 6.723, 19.444], [1.644, 8.786, 12.946], [2.614, 3.957, 22.502], [0.866, 7.799, 22.012], [4.366, 7.8, 22.012], [2.619, 10.645, 24.022], [9.598, 9.05, 20.401], [9.619, 7.841, 23.969], [1.218, 1.018, 18.096], [2.649, 8.67, 20.252], [0.866, 2.547, 22.02], [4.007, 6.189, 18.88], [6.216, 1.237, 19.742], [9.614, 3.959, 22.501], [4.562, 7.811, 19.962], [4.363, 2.548, 22.02], [6.119, 9.211, 22.493], [0.806, 3.604, 18.333], [4.368, 1.295, 23.603], [4.371, 10.327, 22.209], [9.538, 3.818, 20.337], [7.892, 2.442, 19.755], [0.866, 5.074, 22.21], [6.604, 2.873, 15.685], [4.633, 8.585, 14.341], [1.456, 0.734, 13.716], [3.515, 7.298, 12.534], [9.411, 5.548, 16.683], [0.808, 4.83, 14.885], [8.089, 9.012, 13.782], [3.859, 7.373, 16.312], [4.249, 1.045, 18.11], [5.7, 10.326, 16.067], [1.815, 2.659, 15.009], [9.998, 7.18, 13.853], [8.724, 2.848, 11.419], [1.95, 5.191, 12.616], [1.94, 7.115, 14.826], [9.802, 10.28, 17.346], [4.022, 2.691, 15.869], [7.645, 9.124, 18.17], [6.012, 3.23, 12.666], [6.208, 5.72, 16.925]]}, "run_times": ["melt and quench of 2 cells with the learned potential PET-MAD, 64 runs (164 atoms): 2,915 to 5,634 s each on 4 vCPUs (AMD EPYC, Intel Xeon).", "r²SCAN relaxation, 128 runs (164 atoms): 361 to 2,056 s each on 16 vCPUs (AMD EPYC, Intel Xeon).", "HSE06 single point, 4 runs (164 atoms): 862 to 1,192 s each on 16 vCPUs (AMD EPYC)."]}